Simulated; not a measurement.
{"formula": "BaCu2SiSe4", "space_group": "I222", "property": "relaxed structure and formation energy", "method": {"name": "r²SCAN+rVV10", "program": "dft"}, "notes": ["A learned potential took the relaxation's first steps, and DFT finished it. No distortion of lower symmetry was looked for, except any that an order of spins or orbitals brings, so the crystal may be unstable against one.", "The hull is built from a list of measured and predicted phases of these elements, in the same method. Most of those were relaxed by a learned potential and then loosely by DFT, which in a few left the potential's cell as it was.", "In our tests the cohesive energies of 22 transition metals missed by 0.4 eV per atom on average, and a compound carries its elements' errors in proportion.", "The formation energy is relative to bcc Ba, fcc Cu, diamond Si and trigonal Se.", "r²SCAN+rVV10 puts Cu's and Ag's filled d levels too high, so such a compound's gap is typically 0.6 to 1.1 eV too narrow, and can close."], "values": {"formation_energy_eV_per_atom": -0.874, "energy_above_hull_meV_per_atom": 52, "cohesive_energy_eV_per_atom": 4.14, "band_gap_eV": 0.79, "gap_is_direct": true, "least_direct_gap_eV": 0.79, "density_g_per_cm3": 5.09, "volume_Å3_per_atom": 24.79, "magnetic_order": "none", "dimensions_of_bonding": 3, "is_polar": false, "nearest_neighbours_Å": {"Si–Se": 2.29, "Cu–Se": 2.31, "Ba–Se": 3.35}, "neighbours": {"Ba": "8 Se (4 at 3.35 and 4 at 3.36 Å)", "Cu": "4 Se (2 at 2.31 and 2 at 3.14 Å, the nearest two 179° apart) and 1 Cu at 2.60 Å [CuSe₄, with angles of 84, 95, 123 and 179°; 2 more Se at 3.50 Å]", "Si": "4 Se at 2.29 Å [SiSe₄ tetrahedron]", "Se": "1 Si at 2.29 Å, 2 Cu at 2.31 and 3.14 Å and 2 Ba at 3.35 and 3.36 Å"}, "shortest_distances_of_other_pairs_Å": {"Cu–Si": 3.47, "Ba–Cu": 3.96}, "lowest_mixture_of_other_formulas": [{"formula": "Cu3SiSe4", "space_group": "I-42m", "share_of_atoms": 0.5, "formation_energy_eV_per_atom": -0.348, "structure_is_from": "OQMD"}, {"formula": "Ba2SiSe4", "space_group": "P2_1/m", "share_of_atoms": 0.438, "formation_energy_eV_per_atom": -1.718, "structure_is_from": "the Materials Project"}, {"formula": "Cu", "share_of_atoms": 0.062}], "energy_above_that_mixture_meV_per_atom": 52}, "measured": ["Measured on BaCu2SiSe4 (P3221): band gap 2.62 eV (powder).", "Measured on Cu2BaSiSe4 (trigonal): band gap 2.62 eV (single crystal).", "Measured on Cu2BaSiSe4 (trigonal): density 5.281 g/cm³ (single crystal, calculated from X-ray cell)."], "structure": {"cell": {"a": 6.44, "b": 7.485, "c": 8.227}, "sites": [["Ba", "2a", 0, 0, 0], ["Cu", "4j", 0, 0.5, 0.158], ["Si", "2c", 0, 0, 0.5], ["Se", "8k", 0.2053, 0.1764, 0.6606]], "relaxed_in": "r²SCAN+rVV10", "before_relaxation": {"source": "a calculated one, made by putting other elements into a structure from the Materials Project or the Crystallography Open Database and relaxing it with the learned potential PET-OMat", "space_group": "I222", "cell": {"a": 6.475, "b": 7.658, "c": 8.419}, "sites": [["Ba", "2a", 0, 0, 0], ["Cu", "4j", 0, 0.5, 0.1552], ["Si", "2c", 0, 0, 0.5], ["Se", "8k", 0.2054, 0.1732, 0.6609]]}}, "notes_on_the_results": {"notes": ["Through its 8 Se, Ba shares edges with 8 Cu and 2 Si, and corners with 8 Ba and 4 Si. Through its 4 Se, Cu shares edges with 4 Ba, and corners with 4 Cu (Cu–Se–Cu 142°) and 4 Si. Through its 4 Se, Si shares edges with 2 Ba, and corners with 4 Ba and 8 Cu.", "Another structure of this formula, one from our own calculations in space group Ama2, lies 41 meV per atom below the crystal. That structure has a formation energy of −0.915 eV per atom and 24.2 Å³ per atom, and is listed with 16 atoms in its primitive cell. On its own mesh of k-points, that structure's gap is 1.6 eV in r²SCAN+rVV10.", "No moments survive from a start with parallel spins.", "The band gap is direct, at the zone-boundary point k = (0, 0, 1). Here k is in the reciprocal axes of the conventional cell."], "on_the_method": {"known_error": "On compounds with a large volume per atom in our tests, it missed measured formation enthalpies by 0.06 eV per atom and volumes by 1.7% on average. Its competing phases and elements may have used any of our builds. Put on one zero, their energies agreed within 0.13 meV per atom in nine of ten, but about one magnetic run in fifty ended in another state."}}, "run_times": {"relaxation_and_ground_state": ["r²SCAN+rVV10 single point, 2 runs (8 atoms): 12 s (45 k-points, spin-polarised) and 18 s (6×6×6 k-mesh) on 4 vCPUs (AMD EPYC).", "r²SCAN+rVV10 relaxation (8 atoms, 45 k-points, 6 steps): 19 s on 4 vCPUs (AMD EPYC).", "r²SCAN+rVV10 single point with band energies (8 atoms, 5×5×5 k-mesh, bands at 153 k-points): 17 s on 16 vCPUs (AMD EPYC).", "r²SCAN+rVV10 single point with band energies (8 atoms, 5×5×5 k-mesh, bands at 26 k-points): 21 s on 4 vCPUs (AMD EPYC).", "Together these used 9.2 vCPU-minutes."]}}